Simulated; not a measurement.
{"formula": "Nb3V8Au", "space_group": "P3m1", "property": "Bader charges", "method": {"name": "r²SCAN, with Bader's analysis of the density", "program": "our DFT code", "known_error": "In our tests on over 100 crystals, our DFT code's and VASP's mean charges of an element differed by 0.01 e in the median, and by about 0.3 e at most, in perchlorates, where our DFT code's match a calculation with all the electrons."}, "notes": ["Sites are numbered by element in the order of the structure's list, and are given only where an element's atoms differ by 0.05 e or more.", "A Bader charge is not an oxidation state: in a salt it's usually smaller, and in an alloy it also counts how the atoms share the space.", "Our own script averages the atoms' charges, and gives any maximum of the density on a bond between two like atoms of a non-metal or metalloid to those atoms.", "Electrons between the atoms, as in an electride, count as an atom's unless the density has a maximum there.", "The values leave out spin–orbit coupling.", "The remaining notes are on the crystal's structure and ground state.", "r²SCAN can give a metal moments that are too large, or that the real one lacks, and can choose the wrong order."], "caution": "The crystal's structure or ground state is in some doubt; see the notes after the results.", "values": {"mean_charges_e": {"Nb": 0.51, "V": 0.01, "Au": -1.57}, "charges_of_unlike_sites_e": {"V1": -0.08, "V2": 0.08, "V3": -0.02, "V4": 0.04}, "mean_basin_volumes_Å3": {"Nb": 16.7, "V": 13.3, "Au": 23.0}}, "structure": {"cell": {"a": 5.037, "c": 8.158}, "sites": [["Nb", "1a", 0, 0, 0], ["Nb", "1a", 0, 0, 0.3746], ["Nb", "1b", "1/3", "2/3", 0.4979], ["V", "1c", "2/3", "1/3", 0.4398], ["V", "1c", "2/3", "1/3", 0.9389], ["V", "3d", 0.5, 0.5, 0.1853], ["V", "3d", 0.8369, 0.1631, 0.6861], ["Au", "1b", "1/3", "2/3", 0.8757]], "relaxed_in": "r²SCAN", "starting_structure": "a calculated one from the Alexandria database"}, "ground_state": {"method": "r²SCAN", "program": "our DFT code", "energy_above_hull_meV_per_atom": 73, "magnetic_order": "ferromagnetic", "kind_of_order_is_decided_in_this_method": false}, "notes_on_the_results": {"notes": ["The remaining notes are on the crystal's structure and ground state.", "The magnetic order is undecided, since the lowest states are too close to rank with confidence."]}, "run_times": {"this_property": ["Our DFT code, r²SCAN single point with Bader charges (12 atoms, 600 k-points, spin-polarised): 65 s on 16 vCPUs (AMD EPYC)."]}}